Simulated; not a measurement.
{"formula": "HgGa4P4Se", "space_group": "R3m", "property": "surface energy and band edges", "of": {"face": "(1 0 -1 1)", "terminations": ["P, with Ga at 0.16 Å and Se at 0.69 Å beneath it as cut", "Hg, with P at 0.17 Å beneath it as cut"]}, "method": {"name": "r²SCAN on a slab", "program": "dft"}, "notes": ["The cut breaks 7.8 Ga–P (2.38 Å) and 3.1 Hg–Se (2.68 Å) bonds per nm², for the two new faces together.", "The slab's two sides differ, so its energy and stress are their means, and any pair of numbers is in the order of the terminations.", "The slab is bare and stoichiometric. A learned potential (PET-OMat) chose its cut.", "The values leave out spin–orbit coupling.", "The remaining notes are on the crystal's structure and ground state.", "With spin–orbit coupling a gap in r²SCAN is usually too narrow, so it needn't be nearer the real one than the gap without."], "caution": "Some of these results are doubtful; see the notes after them.", "structure": {"cell": {"a": 3.904, "c": 49.27}, "sites": [["Hg", "3a", 0, 0, 0], ["Ga", "3a", 0, 0, 0.1919], ["Ga", "3a", 0, 0, 0.398], ["Ga", "3a", 0, 0, 0.5885], ["Ga", "3a", 0, 0, 0.795], ["P", "3a", 0, 0, 0.0494], ["P", "3a", 0, 0, 0.2399], ["P", "3a", 0, 0, 0.4461], ["P", "3a", 0, 0, 0.843], ["Se", "3a", 0, 0, 0.6374]], "relaxed_in": "r²SCAN", "starting_structure": "a calculated one, made by putting other elements into a structure from the Materials Project or the Crystallography Open Database and relaxing it with the learned potential PET-OMat", "slab": {"atoms": 120, "thickness_A": 20.2, "surface_cell": {"a": 7.81, "b": 16.58, "gamma": 96.8}}}, "values": {"mean_surface_energy_J_per_m2": null, "ionisation_energy_eV": null, "electron_affinity_eV": null}, "ground_state": {"method": "r²SCAN", "program": "dft", "energy_above_hull_meV_per_atom": 29, "magnetic_order": "none"}, "notes_on_the_results": {"notes": ["As cut, the slab has an electric field inside, from a polar cut or from charge that passes between its sides, and it wasn't relaxed. Another termination of this face needn't have one. Such a field tilts a slab's levels, and makes its energy depend on its thickness. So its figures are unreliable, and none is given as a value.", "The remaining notes are on the crystal's structure and ground state.", "Without spin–orbit coupling, a narrow gap in r²SCAN of a compound of Sb, Te, Hg or Tl can be too wide as well as too narrow."], "on_the_method": {"known_error": "None applies, since it gives no value."}}, "run_times": {"this_property": ["The learned potential PET-OMat, first guess at the structure, which DFT may not use (10 atoms): 12 s on 4 vCPUs (AMD EPYC).", "The learned potential PET-OMat, screening and relaxations of candidate slabs, 4 runs (at most 128 atoms): from 25 s (1 face) to 6.0 min (15 faces) on 16 vCPUs (AMD EPYC), summing to 11 min.", "r²SCAN relaxation in a fixed cell, 5 runs (cell with vacuum): from 36 s (20 atoms, 15 k-points, 10 steps) to 3.5 min (40 atoms, 60 k-points, 7 steps) on 16 vCPUs (AMD EPYC), summing to 6.8 min.", "r²SCAN single point, 17 runs: from 34 s (40 atoms, 18 k-points, cell with vacuum) to 11 min (120 atoms, 28 k-points, cell with vacuum) on 16 vCPUs (AMD EPYC), summing to 58 min.", "r²SCAN single point, 6 runs: from 20 s (10 atoms, 78 k-points) to 46 s (20 atoms, 48 k-points) on 4 vCPUs (AMD EPYC), summing to 3.5 min.", "r²SCAN single point with band energies (90 atoms, 6 k-points, bands at 17 k-points, cell with vacuum): 3.8 min on 16 vCPUs (AMD EPYC).", "r²SCAN single point with band energies, 2 runs (10 atoms, bands at 1 k-point): 9 s (49 k-points) and 11 s (100 k-points) on 4 vCPUs (AMD EPYC).", "HSE06 single point with band energies (10 atoms, 100 k-points, bands at 2 k-points): 48 s on 16 vCPUs (AMD EPYC).", "HSE06 single point, 2 runs (cell with vacuum): 6.7 min (20 atoms, 18 k-points) and 25 min (60 atoms, 2 k-points) on 16 vCPUs (AMD EPYC).", "Together these used 30 vCPU-hours.", "These runs were for 6 cuts of its faces together."]}}